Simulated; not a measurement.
{"formula": "PdAg2Sn4", "space_group": "C2/m", "property": "relaxed structure and formation energy", "method": {"name": "r²SCAN", "program": "dft", "known_error": "On alloys and other crystals with few anions or none in our tests, it missed measured formation enthalpies by 0.05 eV per atom and volumes by 1.5% on average. Its competing phases and elements may have used any of our builds. Put on one zero, their energies agreed within 0.13 meV per atom in nine of ten, but about one magnetic run in fifty ended in another state."}, "notes": ["A learned potential took the relaxation's first steps, and DFT finished it. No distortion of lower symmetry was looked for, except any that an order of spins or orbitals brings, so the crystal may be unstable against one.", "The values with spin–orbit coupling rest on a further run, with no atom moved. All the others leave it out.", "The hull is built from a list of measured and predicted phases of these elements, in the same method. Most of those were relaxed by a learned potential and then loosely by DFT, which in a few left the potential's cell as it was.", "In our tests the cohesive energies of 22 transition metals missed by 0.4 eV per atom on average, and a compound carries its elements' errors in proportion.", "The states at the Fermi level are averaged over about 0.1 eV.", "A label such as Sn1 counts that element's sites, in the structure's order.", "The formation energy is relative to fcc Pd (ferromagnetic in r²SCAN, unlike the real metal; the moments lower that metal by about 10 meV per Pd atom), fcc Ag and grey Sn.", "Our list of phases has no other structure of this formula, so none was compared.", "r²SCAN puts grey tin, the reference for Sn, about 0.1 eV per atom too far below white tin, the metal (against the real difference in Mehl et al., arXiv:2010.07168). So a metal's formation energy can be about 0.1 eV too high for each Sn atom, as our fit to measured intermetallics also finds, with a wide scatter. That changes its energy above the hull only where elemental Sn is a competing phase."], "structure": {"cell": {"a": 13.037, "b": 4.349, "c": 5.724, "beta": 104.49}, "sites": [["Pd", "2a", 0, 0, 0], ["Ag", "4i", 0.2119, 0, 0.341], ["Sn", "4i", 0.1739, 0, 0.8279], ["Sn", "4i", 0.4488, 0, 0.7016]], "relaxed_in": "r²SCAN", "before_relaxation": {"source": "a calculated one from the Alexandria database", "space_group": "C2/m", "cell": {"a": 13.141, "b": 4.378, "c": 5.809, "beta": 105.87}, "sites": [["Pd", "2a", 0, 0, 0], ["Ag", "4i", 0.2156, 0, 0.3358], ["Sn", "4i", 0.1705, 0, 0.8213], ["Sn", "4i", 0.4455, 0, 0.6955]]}}, "values": {"formation_energy_eV_per_atom": -0.081, "energy_above_hull_meV_per_atom": 64, "cohesive_energy_eV_per_atom": 3.35, "band_gap_eV": 0.0, "states_at_fermi_level_per_eV_per_atom": 0.36, "unenhanced_sommerfeld_coefficient_mJ_per_K2_per_mol_of_atoms": 0.85, "density_g_per_cm3": 8.42, "volume_Å3_per_atom": 22.44, "magnetic_order": "none", "formation_energy_with_spin_orbit_eV_per_atom": -0.077, "band_gap_with_spin_orbit_eV": 0.0, "states_at_fermi_level_with_spin_orbit_per_eV_per_atom": 0.36, "dimensions_of_bonding": 3, "is_polar": false, "nearest_neighbours_Å": {"Pd–Sn": 2.69, "Ag–Ag": 2.85}, "neighbours": {"Pd": "6 Sn (2 at 2.69 and 4 at 2.74 Å) and 2 Ag at 2.96 Å", "Ag": "2 Ag at 2.85 Å, 7 Sn at 2.85 to 3.26 Å and 1 Pd at 2.96 Å", "Sn1": "1 Pd at 2.69 Å, 4 Ag (1 at 2.85, 2 at 2.93 and 1 at 2.95 Å) and 2 Sn at 3.25 Å", "Sn2": "2 Pd at 2.74 Å, 2 Sn at 2.94 and 3.34 Å and 3 Ag (2 at 2.99 and 1 at 3.26 Å)"}, "lowest_mixture_of_other_formulas": [{"formula": "PdSn2", "space_group": "Fm-3m", "share_of_atoms": 0.429, "formation_energy_eV_per_atom": -0.338, "structure_is_by_analogy": true}, {"formula": "Ag", "share_of_atoms": 0.286}, {"formula": "Sn", "share_of_atoms": 0.286}], "energy_above_that_mixture_meV_per_atom": 64}, "notes_on_the_results": {"notes": ["The PdSn₂ in the mixture lies 7 meV per atom below a measured form, which is in space group I4_1/acd (COD 1536200).", "No lower state came from starting with parallel spins."]}, "run_times": {"relaxation_and_ground_state": ["The learned potential PET-MAD, first guess at the structure, which DFT may not use (7 atoms): 13 s on 4 vCPUs (Intel Xeon).", "r²SCAN single point, 4 runs (7 atoms): from 10 s (243 k-points, light settings) to 18 s (243 k-points, spin-polarised, light settings) on 4 vCPUs, summing to 51 s.", "r²SCAN single point (7 atoms, 588 k-points): 15 s on 16 vCPUs (Intel Xeon).", "r²SCAN relaxation, 2 runs (7 atoms, 5 steps): 10 s (240 k-points) and 10 s (588 k-points) on 16 vCPUs.", "r²SCAN single point with band energies (7 atoms, 315 k-points, bands at 396 k-points): 9 s on 16 vCPUs (Intel Xeon).", "r²SCAN single point with density of states (7 atoms, 135 k-points, 1,080-point k-mesh for the density of states): 7 s on 16 vCPUs (Intel Xeon).", "r²SCAN+SOC single point with density of states (7 atoms, 135 k-points, 1,080-point k-mesh for the density of states): 23 s on 16 vCPUs (Intel Xeon).", "Together these used 24 vCPU-minutes."]}}